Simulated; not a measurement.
{"formula": "Zn(H2PO2)2", "space_group": "Pmma", "property": "core-level binding energy in X-ray photoemission", "of": {"line": "P 2p3/2"}, "method": {"name": "HSE06 without the valence electrons' spin–orbit coupling, with a core electron taken out of one atom in a supercell of 44 atoms, and the valence electrons relaxed (ΔSCF)", "program": "dft", "known_error": "In our tests without moments, this calculation in HSE06 missed 25 measured lines of B to Ti by 0.45 eV on average, mostly on the low side."}, "notes": ["The hole leaves the supercell charged. The DFT code adds 0.98 eV for its periodic images, with the electrons' permittivity of 2.7 that it gives in r²SCAN.", "Counted from the valence band's top, an energy tells as much of that top as of the atom's charge, and a spectrum that is counted from the Fermi level would lie higher.", "The sites of P are numbered as the structure lists them, and a value without a site is the mean over its atoms.", "The energies are the calculation's own, with no measured line to set their scale. In the supercell, the DFT code's search for a lower state of the electrons was off. Satellites, vibrations and surfaces are left out.", "The remaining notes are on the crystal's structure and ground state.", "The gap in r²SCAN+rVV10 is typically 20 to 30% too narrow, by our tests."], "values": {"binding_energy_from_the_valence_band_top_eV": 129.79, "binding_energy_from_the_valence_band_top_by_site_eV": {"P1": 129.57, "P2": 130.0}, "counted_from": "the valence band's top"}, "structure": {"cell": {"a": 6.372, "b": 5.358, "c": 7.234}, "sites": [["Zn", "2a", 0, 0, 0], ["H", "4j", 0.0736, 0.5, 0.2624], ["H", "4k", 0.25, 0.2074, 0.5], ["P", "2e", 0.25, 0, 0.6196], ["P", "2f", 0.25, 0.5, 0.1456], ["O", "4i", 0.0461, 0, 0.7271], ["O", "4k", 0.25, 0.2612, 0.0318]], "relaxed_in": "r²SCAN+rVV10", "starting_structure": "a calculated one from the Materials Project"}, "ground_state": {"method": "r²SCAN+rVV10", "program": "dft", "energy_above_hull_meV_per_atom": 47, "magnetic_order": "none"}, "notes_on_the_results": {"notes": ["The same calculation in plain r²SCAN gives a mean of 132.38 eV. Part of that difference is the core's own, and alike in all of the element's crystals."]}, "run_times": {"this_property": ["HSE06 single point (22 atoms, 16 k-points): 11 s on 16 vCPUs (AMD EPYC).", "r²SCAN DFPT permittivity and Born charges with their ground state (22 atoms, 48 k-points, further k-points of its own for the field's response): 16 s on 16 vCPUs (AMD EPYC).", "pydefect, image-charge correction: 2 s on 4 vCPUs (AMD EPYC).", "HSE06 ΔSCF core-level binding energy from a ground state and a spin-polarised core-hole run, 2 runs (44 atoms, 2×2×2 k-mesh): 3.3 to 3.7 min each on 16 vCPUs (AMD EPYC).", "r²SCAN+rVV10 single point (22 atoms, 16 k-points): 6 s on 4 vCPUs (AMD EPYC).", "r²SCAN single point (22 atoms, 16 k-points): 7 s on 4 vCPUs (AMD EPYC).", "r²SCAN ΔSCF core-level binding energy from a ground state and a spin-polarised core-hole run, 2 runs (44 atoms, 2×2×2 k-mesh): 19 to 20 s each on 16 vCPUs (AMD EPYC).", "Together these used 2.2 vCPU-hours."]}}